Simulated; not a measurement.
{"material": "amorphous SiO₂/largely crystalline HfO₂ with an oxide layer of 50% Nd and 50% P", "family": "dipole layers between amorphous silica and largely crystalline hafnia", "design": {"dopant": "Nd", "codopant": "P", "share": 50}, "added_cations_1e14_per_cm2": {"Nd": 3.63, "P": 3.63}, "method": "Learned potentials made this structure. NEP89 quenched the two films, and PET-MAD relaxed them, and then, with every mass set to 25 u, melted the middle of the stack at 5000 K, held it at 3200 K for 4.5 ps, cooled it to 1400 K in 9 ps and then to 100 K, and relaxed it. r²SCAN in our DFT code at 500 eV (PAW, Γ point, dipole correction) then relaxed it for up to 12 steps, towards 0.12 eV/Å. Atoms tagged 0 stayed where the potentials put them, and those tagged 2 moved as one body. The undoped stacks' and crystalline oxides' values were calculated beforehand in our DFT code, with the same PAW files. A threshold shift is the vacuum step of a blank, which is the same stack with a layer of HfO₂, less this stack's. The learned potential is poor for open 4f shells, so it melted La in place of Nd, and only the DFT relaxation tells the two apart. There Nd is trivalent, with its 4f electrons held in the core, so their levels are left out of the gap. In trials with P alone, no chain of bonds joined the silica to the hafnia in 3 of 16 cells. The shift of such a cell is that of two separate faces with the oxide between them, and not of a bonded gate stack.", "check_against_measurements": "This method missed its check: for six elements, differences between mean shifts were 0.32 V off, where 0.25 was allowed and predicting no change gives 0.44. That supports a large change's direction, and not its size. The other quantities are unchecked. No measured shift was compared for Nd. No measured shift was compared for P.", "limits": "There is no silicon channel, gate metal or fixed charge, and the layer was put at the interface by hand. The potentials have no explicit long-range electrostatics. PET-MAD's energies favour large dipoles more than r²SCAN's do, so it probably exaggerates differences between layers. The slab's free faces can set its gap. The melt's height is fixed by an assumed volume for each oxide, which the added thickness mostly repeats.", "note": "This is one small glass. Its step scatters from glass to glass by 0.6 to 1.2 V, depending on the layer, so only the mean of many is a prediction. A state's shares are as our DFT code divides it among the atoms, and another division would give other shares.", "caution": "Some of these results are doubtful; see the notes after them.", "zero_of_the_shifts": "The blank only adds HfO₂ to HfO₂, which should shift nothing, yet its vacuum step lies 0.26 ± 0.05 V from that of the stack with no layer, for an unknown cause. So the zero of these shifts is unsure by about that much, and those from the blank were mostly more negative than the measured ones.", "threshold_shift_of_all_cells_V": {"mean": -0.519, "standard_error": 0.081, "cells": 128, "mean_from_the_stack_with_no_layer": -0.254}, "r2SCAN": {"vacuum_step_hafnia_less_silica_eV": -1.394, "slab_gap_eV": 4.242, "highest_filled_state_shares": {"O": 0.94, "Si": 0.0, "Hf": 0.03, "Nd": 0.02, "P": 0.0}, "lowest_empty_state_shares": {"O": 0.39, "Si": 0.0, "Hf": 0.6, "Nd": 0.0, "P": 0.0}, "threshold_shift_V": 0.249, "largest_force_left_eV_per_angstrom": 0.078, "dopants": {"Nd": {"effective_coordination_number": 5.15, "oxygen_bond_angstrom": 2.362, "share_of_its_oxygens_on_Si": 0.05, "share_of_its_oxygens_on_Hf": 0.65}, "P": {"effective_coordination_number": 3.95, "oxygen_bond_angstrom": 1.541, "share_of_its_oxygens_on_Si": 0.12, "share_of_its_oxygens_on_Hf": 0.5}}, "Si_O_Si_bridges": 46, "oxygens_on_one_Si": 4, "O_O_bonds": 0}, "structure_from_the_learned_potentials": {"cell_angstrom": [10.5, 10.5, 30.0], "elements": "O O O O O O O O O Si O O Si Si O Si Si Si O O O O O O O Si O O O O O Si O O O O O O O O O O Si Si Si O Si O O O Si O O O Si Si O O Si Si Si O Si O Si Si O O Si O Si Si O Hf O O Hf Hf Hf O O Hf Hf O O O O Hf O O O O Hf Hf Hf Hf Hf O O O O Hf Hf O O O Hf O Hf O O O Hf Hf O O Hf O O Hf O Hf O O O Hf Hf O O O O O O Hf O O O O O O O O O O O O O Nd Nd O Nd P P O O O O P O O O O P O O O Nd O", "tags": "011011101101010001010010001001110010000111001101111111010001000001001111211122121221111211221111112221122222122211212222221212211111221222121111111111111111111111111111", "positions_angstrom": [[2.528, 2.356, 7.893], [3.984, 6.78, 14.501], [9.224, 0.177, 10.631], [9.384, 2.866, 5.62], [2.505, 2.292, 12.471], [0.694, 4.114, 12.334], [9.655, 9.55, 12.882], [5.701, 1.542, 8.278], [4.118, 2.041, 10.359], [1.771, 7.845, 10.058], [9.777, 0.232, 5.89], [0.932, 6.62, 10.7], [1.121, 2.605, 8.667], [9.279, 0.489, 12.215], [4.651, 5.591, 5.35], [5.046, 5.304, 8.504], [5.757, 1.38, 6.665], [9.847, 9.428, 9.855], [10.267, 6.33, 7.706], [6.965, 3.37, 13.112], [6.161, 8.542, 8.008], [0.676, 4.146, 8.51], [5.082, 8.739, 12.554], [8.3, 8.687, 6.338], [2.06, 7.514, 8.491], [2.782, 2.344, 6.274], [3.247, 10.483, 11.799], [6.246, 7.569, 5.565], [6.214, 5.723, 7.473], [9.22, 8.003, 10.321], [0.951, 9.252, 10.077], [9.831, 6.626, 10.918], [2.756, 3.814, 5.586], [6.211, 10.37, 6.191], [6.706, 2.16, 10.683], [10.495, 1.789, 7.825], [9.468, 9.701, 8.344], [2.093, 6.323, 6.181], [4.251, 1.66, 6.052], [4.78, 9.296, 9.981], [1.117, 2.288, 10.246], [6.662, 7.712, 10.727], [6.706, 8.83, 6.511], [8.045, 3.649, 6.206], [4.008, 9.155, 11.402], [5.151, 1.524, 12.706], [3.29, 5.213, 6.169], [7.493, 8.027, 13.322], [10.427, 1.573, 12.471], [4.803, 6.662, 9.352], [3.767, 1.521, 11.856], [5.512, 4.03, 9.352], [7.801, 0.919, 12.708], [9.672, 6.818, 12.583], [1.117, 7.121, 7.22], [6.665, 2.026, 12.31], [1.428, 1.684, 5.625], [7.371, 4.934, 5.378], [9.78, 4.975, 8.472], [1.02, 2.624, 11.858], [6.162, 5.963, 5.867], [6.855, 2.518, 6.23], [9.676, 9.382, 6.774], [8.59, 4.231, 7.646], [10.389, 1.69, 6.194], [5.661, 8.04, 9.449], [3.717, 4.89, 7.699], [0.492, 8.458, 6.528], [6.279, 7.666, 12.305], [9.263, 5.398, 9.997], [5.509, 2.43, 9.622], [9.116, 8.145, 13.442], [3.532, 8.982, 24.65], [2.056, 0.854, 16.897], [0.011, 2.561, 20.4], [3.761, 4.643, 13.325], [1.784, 2.581, 24.22], [1.784, 7.83, 24.217], [5.301, 1.144, 17.106], [7.035, 6.541, 24.586], [1.744, 2.22, 18.426], [3.533, 5.166, 23.119], [5.284, 7.829, 24.218], [0.063, 0.041, 20.95], [9.632, 2.561, 17.137], [3.301, 7.796, 20.583], [7.042, 5.871, 21.062], [0.037, 10.416, 23.119], [8.472, 8.359, 19.681], [8.816, 0.311, 18.939], [0.031, 3.732, 24.643], [5.282, 9.296, 22.83], [1.843, 1.383, 20.386], [5.456, 1.795, 20.469], [5.191, 6.557, 20.513], [10.307, 9.363, 19.229], [7.21, 3.546, 15.078], [5.798, 5.447, 18.773], [0.034, 6.542, 24.586], [3.535, 1.292, 24.592], [1.784, 4.045, 22.828], [7.031, 9.65, 19.081], [3.706, 9.251, 19.245], [8.786, 9.3, 22.826], [1.786, 1.319, 22.638], [8.787, 6.571, 22.632], [8.784, 2.579, 24.212], [0.034, 8.983, 24.644], [8.79, 1.538, 20.589], [7.031, 3.73, 24.639], [5.28, 1.317, 22.632], [7.035, 1.29, 24.583], [8.88, 6.631, 20.571], [1.853, 6.412, 20.508], [5.284, 6.568, 22.634], [7.047, 0.186, 20.948], [5.282, 2.58, 24.213], [8.783, 4.048, 22.825], [8.789, 1.32, 22.63], [0.033, 5.165, 23.118], [1.786, 6.567, 22.634], [7.034, 10.414, 23.117], [5.68, 8.34, 19.8], [3.534, 3.733, 24.645], [9.604, 8.163, 14.998], [7.033, 5.165, 23.117], [3.534, 10.415, 23.123], [10.454, 5.353, 20.955], [6.937, 7.02, 17.225], [7.338, 4.524, 16.937], [3.332, 0.029, 20.962], [3.753, 10.16, 17.046], [1.786, 9.294, 22.826], [8.785, 7.832, 24.214], [7.239, 2.745, 20.534], [3.533, 6.54, 24.589], [0.034, 1.291, 24.589], [5.281, 4.046, 22.823], [3.628, 5.3, 20.948], [7.034, 8.981, 24.643], [6.483, 9.887, 17.163], [1.727, 10.201, 18.82], [9.229, 3.184, 14.777], [1.816, 5.321, 18.852], [3.808, 7.654, 18.009], [8.394, 5.656, 18.805], [1.247, 7.156, 15.584], [10.413, 4.1, 18.646], [3.62, 3.883, 18.321], [0.824, 1.785, 15.475], [1.568, 5.354, 13.999], [0.398, 8.346, 15.971], [4.774, 5.624, 13.864], [3.577, 2.146, 16.575], [5.192, 0.254, 19.152], [10.318, 8.334, 17.4], [5.501, 2.578, 18.494], [7.09, 5.676, 17.902], [3.547, 2.581, 20.374], [5.686, 6.191, 12.69], [5.739, 5.056, 14.915], [6.414, 1.942, 15.675], [10.332, 2.902, 15.819], [0.664, 4.215, 15.989], [0.327, 7.743, 20.247], [2.965, 7.953, 11.138], [4.981, 8.107, 16.28], [1.124, 9.68, 15.825]]}, "structure_after_r2SCAN": {"cell_angstrom": [10.5, 10.5, 30.0], "elements": "O O O O O O O O O Si O O Si Si O Si Si Si O O O O O O O Si O O O O O Si O O O O O O O O O O Si Si Si O Si O O O Si O O O Si Si O O Si Si Si O Si O Si Si O O Si O Si Si O Hf O O Hf Hf Hf O O Hf Hf O O O O Hf O O O O Hf Hf Hf Hf Hf O O O O Hf Hf O O O Hf O Hf O O O Hf Hf O O Hf O O Hf O Hf O O O Hf Hf O O O O O O Hf O O O O O O O O O O O O O Nd Nd O Nd P P O O O O P O O O O P O O O Nd O", "tags": "011011101101010001010010001001110010000111001101111111010001000001001111211122121221111211221111112221122222122211212222221212211111221222121111111111111111111111111111", "positions_angstrom": [[2.528, 2.356, 7.893], [3.987, 6.492, 14.337], [9.147, 0.09, 10.632], [9.384, 2.866, 5.62], [2.463, 2.224, 12.482], [0.659, 4.014, 12.345], [9.577, 9.435, 12.881], [5.701, 1.542, 8.278], [4.081, 2.033, 10.359], [1.729, 7.804, 10.06], [9.777, 0.232, 5.89], [0.878, 6.57, 10.663], [1.121, 2.605, 8.667], [9.232, 0.382, 12.213], [4.651, 5.591, 5.35], [5.046, 5.304, 8.504], [5.757, 1.38, 6.665], [9.817, 9.376, 9.847], [10.267, 6.33, 7.706], [6.989, 3.31, 12.94], [6.161, 8.542, 8.008], [0.676, 4.146, 8.51], [5.019, 8.639, 12.554], [8.3, 8.687, 6.338], [2.06, 7.514, 8.491], [2.782, 2.344, 6.274], [3.214, 10.437, 11.802], [6.246, 7.569, 5.565], [6.214, 5.723, 7.473], [9.194, 7.936, 10.234], [0.914, 9.214, 10.104], [9.777, 6.57, 10.877], [2.756, 3.814, 5.586], [6.211, 10.37, 6.191], [6.684, 2.054, 10.619], [10.495, 1.789, 7.825], [9.468, 9.701, 8.344], [2.093, 6.323, 6.181], [4.251, 1.66, 6.052], [4.742, 9.278, 9.987], [1.104, 2.245, 10.233], [6.671, 7.752, 10.701], [6.706, 8.83, 6.511], [8.045, 3.649, 6.206], [3.96, 9.102, 11.4], [5.134, 1.452, 12.668], [3.29, 5.213, 6.169], [7.388, 7.941, 13.347], [10.408, 1.446, 12.433], [4.807, 6.658, 9.355], [3.737, 1.475, 11.845], [5.492, 4.019, 9.355], [7.756, 0.824, 12.696], [9.504, 6.725, 12.493], [1.117, 7.121, 7.22], [6.644, 1.925, 12.233], [1.428, 1.684, 5.625], [7.371, 4.934, 5.378], [9.78, 4.975, 8.472], [0.974, 2.529, 11.846], [6.162, 5.963, 5.867], [6.855, 2.518, 6.23], [9.676, 9.382, 6.774], [8.59, 4.231, 7.646], [10.389, 1.69, 6.194], [5.648, 8.048, 9.44], [3.717, 4.89, 7.699], [0.492, 8.458, 6.528], [6.236, 7.603, 12.251], [9.218, 5.335, 9.976], [5.473, 2.417, 9.613], [9.023, 8.018, 13.396], [3.628, 8.403, 24.417], [2.16, 0.46, 16.665], [0.083, 1.99, 20.2], [3.968, 4.332, 13.205], [1.879, 2.002, 23.987], [1.88, 7.251, 23.984], [5.412, 0.758, 16.836], [7.131, 5.962, 24.353], [1.815, 1.769, 18.256], [3.628, 4.587, 22.886], [5.38, 7.25, 23.985], [0.167, -0.526, 20.725], [9.651, 2.159, 16.979], [3.39, 7.234, 20.282], [7.144, 5.335, 20.835], [0.133, 9.837, 22.886], [8.588, 7.838, 19.484], [8.914, -0.261, 18.686], [0.127, 3.153, 24.41], [5.378, 8.717, 22.597], [1.927, 0.824, 20.171], [5.565, 1.17, 20.241], [5.297, 6.036, 20.301], [10.415, 8.82, 19.008], [7.304, 3.314, 14.888], [5.89, 4.999, 18.536], [0.13, 5.963, 24.353], [3.631, 0.713, 24.359], [1.88, 3.466, 22.595], [7.128, 9.064, 18.76], [3.802, 8.724, 19.0], [8.882, 8.721, 22.593], [1.882, 0.74, 22.405], [8.883, 5.992, 22.399], [8.879, 2.0, 23.98], [0.13, 8.404, 24.411], [8.869, 0.951, 20.354], [7.127, 3.151, 24.406], [5.376, 0.738, 22.399], [7.131, 0.711, 24.35], [8.993, 6.112, 20.361], [1.944, 5.864, 20.281], [5.379, 5.989, 22.402], [7.128, -0.409, 20.676], [5.378, 2.001, 23.98], [8.879, 3.47, 22.592], [8.885, 0.741, 22.397], [0.129, 4.586, 22.885], [1.882, 5.988, 22.402], [7.13, 9.835, 22.884], [5.766, 7.822, 19.607], [3.63, 3.154, 24.413], [9.521, 7.943, 14.942], [7.128, 4.586, 22.885], [3.63, 9.836, 22.89], [10.553, 4.794, 20.71], [7.054, 6.749, 17.205], [7.436, 4.272, 16.674], [3.451, -0.529, 20.746], [3.87, 9.808, 16.587], [1.882, 8.715, 22.593], [8.881, 7.253, 23.981], [7.33, 2.152, 20.365], [3.629, 5.962, 24.357], [0.13, 0.712, 24.357], [5.377, 3.468, 22.59], [3.733, 4.745, 20.699], [7.13, 8.402, 24.41], [6.604, 9.491, 16.848], [1.853, 9.732, 18.577], [9.29, 2.845, 14.634], [1.928, 4.816, 18.612], [3.941, 7.295, 17.652], [8.516, 5.169, 18.596], [1.198, 6.837, 15.159], [10.554, 3.569, 18.517], [3.712, 3.321, 18.292], [0.886, 1.442, 15.314], [1.796, 4.912, 14.035], [0.407, 7.981, 15.753], [4.888, 5.417, 13.696], [3.665, 1.828, 16.442], [5.282, -0.301, 18.842], [10.477, 7.782, 17.216], [5.647, 2.061, 18.332], [7.198, 5.328, 17.73], [3.647, 1.994, 20.192], [5.688, 6.082, 12.5], [5.925, 4.999, 14.746], [6.446, 1.724, 15.441], [10.372, 2.533, 15.686], [0.709, 3.838, 15.911], [0.431, 7.198, 20.025], [2.927, 7.9, 11.128], [5.17, 7.787, 15.977], [1.114, 9.324, 15.673]]}, "notes_on_the_results": {"known_limit": "Where our DFT code holds a lanthanide's 4f shell in the core, it uses pslibrary's PAW files with an added f projector. That projector was set by agreement with VASP, so a repeat in VASP isn't wholly independent. "}, "run_times": ["melt and quench of 2 cells with the learned potential PET-MAD, 64 runs (168 atoms): 2,090 to 5,038 s each on 4 vCPUs (AMD EPYC, Intel Xeon).", "r²SCAN relaxation in our DFT code, 128 runs (168 atoms): 156 to 801 s each on 16 vCPUs (AMD EPYC, Intel Xeon).", "HSE06 single point in our DFT code, 4 runs (168 atoms): 459 to 855 s each on 16 vCPUs (AMD EPYC, Intel Xeon)."]}